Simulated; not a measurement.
{"material": "amorphous SiO₂/largely crystalline HfO₂ with an oxide layer of 50% Be and 50% Sn", "family": "dipole layers between amorphous silica and largely crystalline hafnia", "design": {"dopant": "Sn", "codopant": "Be", "share": 50}, "added_cations_1e14_per_cm2": {"Be": 3.63, "Sn": 3.63}, "method": "Learned potentials made this structure. NEP89 quenched the two films, and PET-MAD relaxed them, and then, with every mass set to 25 u, melted the middle of the stack at 5000 K, held it at 3200 K for 4.5 ps, cooled it to 1400 K in 9 ps and then to 100 K, and relaxed it. r²SCAN at 500 eV (PAW, Γ point, dipole correction) then relaxed it for up to 12 steps, towards 0.12 eV/Å. Atoms tagged 0 stayed where the potentials put them, and those tagged 2 moved as one body. The undoped stacks' and crystalline oxides' values were calculated beforehand in the DFT code, with the same PAW files. A threshold shift is the vacuum step of a blank, which is the same stack with a layer of HfO₂, less this stack's.", "check_against_measurements": "This method missed its check: for six elements, differences between mean shifts were 0.32 V off, where 0.25 was allowed and predicting no change gives 0.44. That supports a large change's direction, and not its size. The other quantities are unchecked. No measured shift was compared for Be. No measured shift was compared for Sn.", "limits": "There is no silicon channel, gate metal or fixed charge, and the layer was put at the interface by hand. The potentials have no explicit long-range electrostatics. PET-MAD's energies favour large dipoles more than r²SCAN's do, so it probably exaggerates differences between layers. The slab's free faces can set its gap. The melt's height is fixed by an assumed volume for each oxide, which the added thickness mostly repeats.", "note": "This is one small glass. Its step scatters from glass to glass by 0.6 to 1.2 V, depending on the layer, so only the mean of many is a prediction. A state's shares are as the DFT code divides it among the atoms, and another division would give other shares.", "zero_of_the_shifts": "The blank only adds HfO₂ to HfO₂, which should shift nothing, yet its vacuum step lies 0.26 ± 0.05 V from that of the stack with no layer, for an unknown cause. So the zero of these shifts is unsure by about that much, and those from the blank were mostly more negative than the measured ones.", "threshold_shift_of_all_cells_V": {"mean": -0.002, "standard_error": 0.074, "cells": 120, "mean_from_the_stack_with_no_layer": 0.257}, "r2SCAN": {"vacuum_step_hafnia_less_silica_eV": -0.938, "slab_gap_eV": 3.292, "highest_filled_state_shares": {"O": 0.95, "Si": 0.01, "Hf": 0.04, "Be": 0.0, "Sn": 0.0}, "lowest_empty_state_shares": {"O": 0.56, "Si": 0.06, "Hf": 0.02, "Be": 0.01, "Sn": 0.36}, "threshold_shift_V": -0.329, "largest_force_left_eV_per_angstrom": 0.08, "dopants": {"Be": {"effective_coordination_number": 3.12, "oxygen_bond_angstrom": 1.567, "share_of_its_oxygens_on_Si": 0.69, "share_of_its_oxygens_on_Hf": 0.46}, "Sn": {"effective_coordination_number": 4.48, "oxygen_bond_angstrom": 1.995, "share_of_its_oxygens_on_Si": 0.56, "share_of_its_oxygens_on_Hf": 0.44}}, "Si_O_Si_bridges": 36, "oxygens_on_one_Si": 24, "O_O_bonds": 0}, "structure_from_the_learned_potentials": {"cell_angstrom": [10.5, 10.5, 28.0], "elements": "O O Si O O O O O O Si Si O Si Si Si O O O Si O O O Si O O O Si Si O O Si O O O Si O Si O O Si O O O O O Si O Si O Si Si O O Si Si Si O O O O O Si O O O O Si Si O O O O Hf O O Hf Hf O O Hf O O O Hf O O O O O O O O O Hf O O O Hf Hf O O Hf O Hf O O Hf O Hf O Hf O O O Hf O Hf Hf O O O O O Hf Hf O Hf Hf Hf Hf O O O O O O Hf O O O O Hf O O O Be O Be O O O Sn O Be O O Sn Be O O Sn O Sn O", "tags": "01111011100000101111101111100001011011100010001001100011011011101101010121122121111122211211222211222111122221212111122222112112111111221122222211111111111111111111", "positions_angstrom": [[4.499, 5.243, 7.862], [2.09, 2.95, 9.517], [8.682, 8.898, 18.189], [7.363, 10.169, 11.557], [9.576, 8.67, 11.667], [5.368, 9.921, 7.692], [2.211, 7.419, 18.567], [9.21, 10.342, 9.724], [9.984, 6.486, 10.37], [0.792, 3.009, 8.512], [7.914, 2.068, 6.238], [8.447, 5.785, 8.371], [2.76, 0.124, 5.498], [0.438, 2.083, 5.727], [8.412, 6.275, 9.97], [2.792, 8.955, 5.084], [5.752, 6.513, 9.64], [7.713, 7.9, 10.114], [0.237, 7.582, 11.327], [0.882, 7.169, 12.732], [7.713, 5.404, 11.156], [0.823, 3.657, 5.343], [2.257, 9.674, 10.583], [6.058, 1.189, 9.675], [5.228, 9.958, 13.636], [1.708, 3.975, 15.196], [4.358, 8.906, 12.703], [3.788, 9.513, 7.885], [1.086, 4.467, 7.793], [6.609, 2.054, 5.233], [2.963, 7.455, 5.915], [1.394, 8.312, 10.43], [4.731, 3.863, 5.608], [5.751, 0.035, 16.058], [4.978, 5.172, 9.391], [4.02, 1.155, 5.079], [2.994, 3.521, 10.727], [3.536, 7.933, 13.701], [3.032, 9.71, 12.029], [8.201, 5.135, 6.914], [9.337, 1.757, 5.485], [6.716, 5.608, 6.345], [9.576, 1.236, 11.906], [8.079, 3.522, 6.942], [2.84, 0.066, 7.117], [6.01, 0.874, 8.107], [5.95, 3.861, 9.66], [5.057, 2.26, 5.765], [9.622, 5.495, 6.144], [10.19, 0.991, 10.365], [7.213, 3.294, 16.043], [3.342, 8.028, 7.392], [1.396, 0.926, 5.037], [5.08, 5.308, 6.332], [9.902, 0.73, 13.519], [8.365, 6.64, 15.099], [7.493, 1.018, 7.428], [1.212, 0.432, 10.492], [8.972, 10.122, 19.248], [1.676, 6.366, 5.932], [3.656, 4.942, 10.304], [5.793, 2.521, 10.554], [10.128, 2.41, 9.536], [4.261, 6.503, 5.534], [3.408, 9.697, 9.45], [4.46, 5.093, 14.267], [0.707, 5.04, 6.281], [8.422, 9.308, 10.751], [0.707, 1.94, 7.309], [2.201, 3.736, 12.127], [5.08, 1.998, 7.378], [7.113, 1.982, 16.937], [9.09, 4.721, 21.424], [5.815, 10.182, 19.167], [7.842, 9.561, 16.928], [3.838, 2.134, 22.529], [7.338, 2.135, 22.531], [2.212, 2.263, 19.005], [5.587, 6.083, 22.904], [1.883, 9.126, 17.354], [2.021, 10.221, 19.299], [5.865, 7.984, 15.505], [7.413, 7.961, 18.735], [7.0, 9.569, 14.7], [0.334, 8.857, 21.148], [9.091, 3.278, 22.953], [3.838, 8.856, 21.145], [1.251, 7.695, 15.837], [3.91, 1.953, 13.91], [3.842, 6.135, 20.946], [9.079, 5.25, 19.161], [9.997, 7.936, 18.106], [7.332, 8.855, 21.146], [9.082, 9.969, 21.431], [7.336, 6.136, 20.946], [9.083, 0.835, 22.903], [5.427, 2.218, 19.09], [5.797, 8.965, 17.466], [5.586, 9.973, 21.434], [7.342, 3.606, 21.137], [2.087, 3.276, 22.947], [0.415, 1.163, 18.804], [6.388, 4.516, 16.765], [7.274, 5.945, 18.558], [8.403, 8.142, 14.531], [0.338, 6.137, 20.944], [5.59, 4.723, 21.422], [5.586, 0.838, 22.91], [0.335, 7.38, 22.534], [9.022, 2.244, 18.839], [3.836, 7.381, 22.534], [5.184, 7.042, 17.697], [9.082, 8.524, 22.958], [5.59, 5.126, 19.349], [0.43, 6.292, 18.838], [7.86, 6.517, 16.637], [3.791, 6.053, 18.795], [0.336, 2.133, 22.528], [2.086, 6.081, 22.9], [3.84, 3.605, 21.136], [2.086, 0.834, 22.901], [0.334, 0.886, 20.944], [7.206, 5.791, 14.25], [7.138, 1.338, 18.834], [7.332, 7.38, 22.535], [0.416, 10.414, 17.304], [2.203, 3.621, 17.404], [2.086, 9.968, 21.429], [1.654, 8.511, 14.036], [5.394, 5.981, 15.743], [5.293, 8.208, 11.644], [0.373, 9.979, 13.576], [0.413, 2.704, 17.328], [2.095, 4.876, 19.249], [3.844, 0.886, 20.946], [2.086, 8.524, 22.956], [3.842, 1.026, 18.795], [6.943, 3.15, 14.46], [7.333, 0.886, 20.947], [0.338, 3.606, 21.134], [5.583, 8.527, 22.963], [2.09, 4.72, 21.422], [9.086, 6.083, 22.902], [5.589, 3.28, 22.949], [3.857, 9.727, 17.62], [7.774, 0.99, 12.232], [3.676, 5.062, 17.034], [0.521, 6.363, 15.986], [8.263, 0.519, 13.809], [8.837, 3.679, 16.285], [0.008, 1.867, 14.454], [10.239, 3.788, 14.791], [9.864, 5.928, 15.022], [6.085, 7.618, 10.554], [3.466, 1.944, 16.859], [2.51, 9.879, 15.438], [3.152, 3.722, 13.842], [9.461, 3.043, 17.595], [4.251, 2.508, 11.067], [0.74, 5.361, 17.133], [4.005, 0.645, 15.334], [6.925, 2.497, 11.79], [7.559, 4.269, 12.842], [9.463, 4.045, 13.029]]}, "structure_after_r2SCAN": {"cell_angstrom": [10.5, 10.5, 28.0], "elements": "O O Si O O O O O O Si Si O Si Si Si O O O Si O O O Si O O O Si Si O O Si O O O Si O Si O O Si O O O O O Si O Si O Si Si O O Si Si Si O O O O O Si O O O O Si Si O O O O Hf O O Hf Hf O O Hf O O O Hf O O O O O O O O O Hf O O O Hf Hf O O Hf O Hf O O Hf O Hf O Hf O O O Hf O Hf Hf O O O O O Hf Hf O Hf Hf Hf Hf O O O O O O Hf O O O O Hf O O O Be O Be O O O Sn O Be O O Sn Be O O Sn O Sn O", "tags": "01111011100000101111101111100001011011100010001001100011011011101101010121122121111122211211222211222111122221212111122222112112111111221122222211111111111111111111", "positions_angstrom": [[4.499, 5.243, 7.862], [2.134, 2.908, 9.439], [8.806, 9.206, 17.826], [7.523, 10.137, 11.883], [9.708, 8.67, 11.562], [5.368, 9.921, 7.692], [2.323, 7.727, 18.246], [9.078, 10.435, 9.784], [10.007, 6.469, 10.304], [0.792, 3.009, 8.512], [7.914, 2.068, 6.238], [8.447, 5.785, 8.371], [2.76, 0.124, 5.498], [0.438, 2.083, 5.727], [8.428, 6.325, 9.927], [2.792, 8.955, 5.084], [5.784, 6.54, 9.581], [7.733, 7.965, 10.131], [0.333, 7.57, 11.173], [1.084, 7.237, 12.536], [7.682, 5.484, 11.076], [0.823, 3.657, 5.343], [2.22, 9.664, 10.477], [6.105, 1.158, 9.679], [5.178, 10.139, 13.374], [1.817, 4.292, 14.926], [4.38, 8.942, 12.611], [3.788, 9.513, 7.885], [1.086, 4.467, 7.793], [6.609, 2.054, 5.233], [2.963, 7.455, 5.915], [1.399, 8.307, 10.176], [4.731, 3.863, 5.608], [5.943, 0.288, 15.661], [5.026, 5.182, 9.368], [4.02, 1.155, 5.079], [3.025, 3.515, 10.633], [3.672, 7.966, 13.694], [2.931, 9.605, 11.966], [8.201, 5.135, 6.914], [9.337, 1.757, 5.485], [6.716, 5.608, 6.345], [9.625, 1.362, 11.848], [8.079, 3.522, 6.942], [2.84, 0.066, 7.117], [6.01, 0.874, 8.107], [6.002, 3.87, 9.616], [5.057, 2.26, 5.765], [9.622, 5.495, 6.144], [10.171, 1.035, 10.326], [7.209, 3.633, 15.809], [3.342, 8.028, 7.392], [1.396, 0.926, 5.037], [5.08, 5.308, 6.332], [10.032, 0.959, 13.475], [8.494, 6.87, 14.808], [7.493, 1.018, 7.428], [1.17, 0.413, 10.396], [9.06, 10.441, 18.888], [1.676, 6.366, 5.932], [3.704, 4.946, 10.275], [5.845, 2.526, 10.515], [10.116, 2.453, 9.512], [4.261, 6.503, 5.534], [3.446, 9.752, 9.444], [4.617, 5.23, 13.85], [0.707, 5.04, 6.281], [8.458, 9.328, 10.839], [0.707, 1.94, 7.309], [2.181, 3.748, 11.988], [5.08, 1.998, 7.378], [7.04, 2.349, 16.708], [9.178, 5.019, 21.066], [5.897, 10.481, 18.797], [7.997, 9.831, 16.546], [3.926, 2.432, 22.172], [7.426, 2.433, 22.174], [2.283, 2.564, 18.664], [5.675, 6.381, 22.547], [1.962, 9.428, 17.044], [2.122, 10.518, 18.932], [6.04, 8.22, 15.168], [7.532, 8.278, 18.383], [7.113, 9.773, 14.227], [0.422, 9.156, 20.79], [9.179, 3.577, 22.596], [3.926, 9.155, 20.787], [1.294, 7.941, 15.585], [3.995, 2.122, 13.664], [3.93, 6.433, 20.588], [9.177, 5.526, 18.812], [10.161, 8.298, 17.827], [7.42, 9.154, 20.789], [9.17, 10.268, 21.073], [7.424, 6.435, 20.588], [9.171, 1.133, 22.546], [5.497, 2.516, 18.848], [5.959, 9.268, 17.088], [5.674, 10.271, 21.076], [7.43, 3.905, 20.78], [2.175, 3.574, 22.59], [0.484, 1.48, 18.445], [6.465, 4.951, 16.45], [7.38, 6.261, 18.196], [8.509, 8.338, 14.153], [0.426, 6.436, 20.587], [5.678, 5.021, 21.065], [5.674, 1.136, 22.552], [0.423, 7.678, 22.176], [9.1, 2.561, 18.524], [3.924, 7.679, 22.176], [5.268, 7.376, 17.347], [9.17, 8.823, 22.601], [5.677, 5.441, 18.993], [0.532, 6.61, 18.498], [8.188, 6.822, 16.387], [3.906, 6.373, 18.445], [0.424, 2.432, 22.17], [2.174, 6.379, 22.543], [3.928, 3.903, 20.778], [2.174, 1.132, 22.543], [0.422, 1.184, 20.587], [7.298, 6.005, 14.037], [7.214, 1.647, 18.544], [7.42, 7.679, 22.177], [0.519, 10.75, 16.944], [2.29, 3.936, 17.088], [2.174, 10.266, 21.071], [1.734, 8.7, 13.797], [5.343, 6.299, 15.351], [5.328, 8.28, 11.544], [0.366, 10.117, 13.451], [0.471, 3.058, 16.989], [2.205, 5.184, 18.893], [3.932, 1.184, 20.589], [2.174, 8.822, 22.599], [3.938, 1.343, 18.453], [6.84, 3.372, 14.267], [7.421, 1.185, 20.59], [0.426, 3.904, 20.776], [5.671, 8.826, 22.605], [2.178, 5.018, 21.065], [9.174, 6.381, 22.545], [5.677, 3.579, 22.591], [3.974, 10.078, 17.194], [7.933, 1.186, 12.225], [3.742, 5.409, 16.649], [0.598, 6.591, 15.649], [8.405, 0.904, 13.824], [8.85, 3.942, 16.0], [0.299, 2.094, 14.273], [10.348, 3.991, 14.589], [9.987, 6.128, 14.649], [6.12, 7.643, 10.485], [3.586, 2.262, 16.531], [2.575, 10.124, 15.099], [3.247, 3.881, 13.624], [9.528, 3.429, 17.334], [4.288, 2.513, 10.97], [0.8, 5.634, 16.82], [4.124, 0.839, 15.098], [7.004, 2.518, 11.704], [7.565, 4.399, 12.728], [9.454, 4.059, 12.865]]}, "run_times": ["melt and quench of 2 cells with the learned potential PET-MAD, 64 runs (164 atoms): 2,167 to 7,486 s each on 4 vCPUs (AMD EPYC, Intel Xeon).", "r²SCAN relaxation, 128 runs (164 atoms): 135 to 988 s each on 16 vCPUs (AMD EPYC, Intel Xeon).", "HSE06 single point, 4 runs (164 atoms): 730 to 1,393 s each on 16 vCPUs (AMD EPYC, Intel Xeon)."]}